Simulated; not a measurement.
{"formula": "Nb2Se3", "space_group": "P2_1/m", "property": "Raman spectrum", "method": {"name": "harmonic modes at Γ, from force constants by perturbation theory in r²SCAN", "program": "The DFT code, with our own scripts for the modes and their symmetries", "known_error": "In our tests on 8 metals, half of 23 measured Raman lines were met within 2.1%, but three were 13 to 15% off."}, "notes": ["Only a few kinds of bond are examined in naming a mode's motion, so it may also stretch others.", "The lines' areas aren't calculated.", "The k-points can move a metal's low modes far: in our tests a denser mesh raised one by half in one metal, and made a large imaginary one real in another.", "Wavevectors q are in the reciprocal axes of the conventional cell."], "caution": "Some of these results are doubtful; see the notes after them.", "structure": {"cell": {"a": 6.601, "b": 3.471, "c": 9.293, "beta": 104.17}, "sites": [["Nb", "2e", 0.1148, 0.25, 0.1341], ["Nb", "2e", 0.3216, 0.25, 0.5023], ["Se", "2e", 0.5248, 0.25, 0.298], ["Se", "2e", 0.7304, 0.25, 0.0123], ["Se", "2e", 0.9666, 0.25, 0.6576]], "relaxed_in": "r²SCAN", "starting_structure": "a measured one from the Crystallography Open Database"}, "values": {"lines_allowed_by_symmetry": 15, "strongest_line_cm-1": null, "strongest_line_percent_of_area": null, "strongest_line_efficiency_1e-9_per_cm_per_sr": null, "total_efficiency_1e-9_per_cm_per_sr": null, "lines": [{"frequency_cm-1": 76, "symmetry": "Bg", "kinetic_energy_and_motion": "Se 51%, Nb 49%"}, {"frequency_cm-1": 89, "symmetry": "Ag", "kinetic_energy_and_motion": "Se 73%, Nb 27%"}, {"frequency_cm-1": 107, "symmetry": "Bg", "kinetic_energy_and_motion": "Se 54%, Nb 46%"}, {"frequency_cm-1": 116, "symmetry": "Ag", "kinetic_energy_and_motion": "Se 76%, Nb 24%"}, {"frequency_cm-1": 133, "symmetry": "Ag", "kinetic_energy_and_motion": "Se 51%, Nb 49%"}, {"frequency_cm-1": 142, "symmetry": "Ag", "kinetic_energy_and_motion": "Se 73%, Nb 27%"}, {"frequency_cm-1": 155, "symmetry": "Bg", "kinetic_energy_and_motion": "Se 93%"}, {"frequency_cm-1": 178, "symmetry": "Ag", "kinetic_energy_and_motion": "Se 83%, Nb 17%; stretches Nb–Se"}, {"frequency_cm-1": 183, "symmetry": "Bg", "kinetic_energy_and_motion": "Se 51%, Nb 49%; stretches Nb–Se"}, {"frequency_cm-1": 197, "symmetry": "Ag", "kinetic_energy_and_motion": "Se 82%, Nb 18%"}, {"frequency_cm-1": 215, "symmetry": "Bg", "kinetic_energy_and_motion": "Se 50%, Nb 50%; stretches Nb–Se"}, {"frequency_cm-1": 244, "symmetry": "Ag", "kinetic_energy_and_motion": "Nb 67%, Se 33%; stretches Nb–Se"}, {"frequency_cm-1": 258, "symmetry": "Ag", "kinetic_energy_and_motion": "Nb 74%, Se 26%; stretches Nb–Se"}, {"frequency_cm-1": 265, "symmetry": "Ag", "kinetic_energy_and_motion": "Se 52%, Nb 48%; stretches Nb–Se"}, {"frequency_cm-1": 279, "symmetry": "Ag", "kinetic_energy_and_motion": "Se 51%, Nb 49%; stretches Nb–Se"}], "optical_modes_by_where_symmetry_allows_them": {"Raman": "10Ag + 5Bg", "infrared": "4Au + 8Bu"}}, "ground_state": {"method": "r²SCAN", "program": "dft", "energy_above_hull_meV_per_atom": 38, "magnetic_order": "none"}, "notes_on_the_results": {"notes": ["In r²SCAN the crystal has no gap, so any laser would be in resonance.", "Its harmonic spectrum, by frozen waves, has a mode of 21i cm⁻¹ at q = (0, 1/4, 0), so the crystal may distort at 0 K, and all of this is for the undistorted structure."]}, "run_times": {"this_property": ["r²SCAN DFPT Γ-point phonons with their ground state (10 atoms, 440 k-points): 26 min on 16 vCPUs (AMD EPYC)."]}}